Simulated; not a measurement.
{"formula": "C4H12CoN2O6S2", "space_group": "P2_1/c", "property": "effective masses", "method": {"name": "r²SCAN+rVV10 without spin–orbit coupling or phonons, as the bare bands' conductivity masses, averaged over each edge's carriers at 300 K", "program": "The DFT code and BoltzTraP2 26.3.1", "known_error": "We have no test on magnets or on bands as narrow as its electrons' and holes', whose masses depend strongly on the functional, and whose real carriers often hop as small polarons."}, "notes": ["A carrier's mass is the harmonic mean over directions.", "The distance to the next band is the least at one k-point, among the states within 0.1 eV of the edge.", "The moments are held in their order, which a real crystal may have lost at 300 K. Another order, even of nearly the same energy, can halve or double a heavy mass.", "Values are capped at 50 mₑ. A heavier mass is only rough, and the interpolation's noise can make it far too light.", "Coordinates of k are in the reciprocal axes of the conventional cell.", "The remaining notes are on the crystal's structure and ground state.", "Without a U, the gap in r²SCAN+rVV10 of a compound with moments on an open d shell can be several times too narrow.", "r²SCAN+rVV10 can choose the wrong magnetic order, or give one to a crystal that really has none."], "caution": "Some of these results are doubtful; see the notes after them.", "values": {"electron_mass_mₑ": "over 50", "electron_masses_by_direction_mₑ": {"along a": 24, "along b": "over 50", "normal to the ab plane": "over 50"}, "electron_density_of_states_mass_mₑ": 17, "effective_density_of_conduction_states_at_300_K_per_cm3": 1.8e+21, "conduction_bottom_at": "zone-boundary point k = (0, 0.5, 0)", "distance_to_the_next_conduction_band_of_its_spin_eV": 0.97, "hole_mass_mₑ": 19, "hole_masses_by_direction_mₑ": {"along a": 6.3, "along b": "over 50", "normal to the ab plane": "over 50"}, "hole_density_of_states_mass_mₑ": 12, "effective_density_of_valence_states_at_300_K_per_cm3": 1.1e+21, "valence_top_at": "zone-boundary point k = (0.5, 0.5, −0.5)", "distance_to_the_next_valence_band_of_its_spin_eV": 0.07}, "structure": {"cell": {"a": 5.053, "b": 8.111, "c": 11.978, "beta": 106.43}, "sites": [["N", "4e", 0.0769, 0.2458, 0.4944], ["H", "4e", 0.004, 0.2367, 0.7743], ["H", "4e", 0.1074, 0.6975, 0.0523], ["H", "4e", 0.1194, 0.1927, 0.5748], ["H", "4e", 0.2806, 0.0523, 0.432], ["H", "4e", 0.3197, 0.1806, 0.2633], ["H", "4e", 0.4876, 0.2243, 0.4926], ["Co", "2a", 0, 0, 0], ["C", "4e", 0.2254, 0.2434, 0.8165], ["C", "4e", 0.2843, 0.1868, 0.4385], ["O", "4e", 0.2454, 0.5617, 0.3894], ["O", "4e", 0.2608, 0.5092, 0.1899], ["O", "4e", 0.341, 0.5527, 0.6476], ["S", "4e", 0.3552, 0.0422, 0.8113]], "relaxed_in": "r²SCAN+rVV10", "starting_structure": "a measured one from the Crystallography Open Database"}, "ground_state": {"method": "r²SCAN+rVV10", "program": "dft", "energy_above_hull_meV_per_atom": 177, "magnetic_order": "antiferromagnetic", "kind_of_order_is_decided_in_this_method": false}, "notes_on_the_results": {"notes": ["Electrons, whose edge lies at the zone-boundary point k = (0, 0.5, 0): 23.7 mₑ along a, 17000 along b and 75000 normal to the ab plane, with a harmonic mean of 71. Their density-of-states mass, with all bands and valleys, is 17.5 mₑ. At the edge's own wavevector, the next band of its spin lies 1.14 eV higher. Among the states within 0.1 eV of the edge, that vertical distance falls to about 0.97 eV.", "Holes, whose edge lies at the zone-boundary point k = (0.5, 0.5, −0.5): 6.28 mₑ along a, 1100 along b and over 100000 normal to the ab plane, with a harmonic mean of 18.7. Their density-of-states mass, with all bands and valleys, is 12.1 mₑ. At the edge's own wavevector, the next band of its spin lies 0.15 eV lower. Among the states within 0.1 eV of the edge, that vertical distance falls to about 0.07 eV.", "HSE06 puts the valence top at zone-boundary point k = (0.5, 0, 0), so the holes' masses may differ from these.", "The gap of these bands, 1.90 eV, is well under HSE06's, 4.86, but HSE06 can overstate the gaps of such compounds, so either may be the nearer.", "The remaining notes are on the crystal's structure and ground state.", "The magnetic order is undecided, since the lowest states are too close to rank with confidence."]}, "run_times": {"this_property": ["r²SCAN+rVV10 single point with band energies, 4 runs (54 atoms, 84 k-points, spin-polarised): from 59 s (bands at 58 k-points) to 3.8 min (bands at 320 k-points) on 16 vCPUs (AMD EPYC), summing to 9.3 min.", "BoltzTraP2, band interpolation and Boltzmann transport (54 atoms, 8 bands, 185 irreducible k-points): 6 s on 4 vCPUs (AMD EPYC).", "Together these used 2.5 vCPU-hours."]}}